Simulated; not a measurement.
{"formula": "CaCoO3", "space_group": "P2_1/m", "property": "magnetic ground state among collinear orders", "method": {"name": "r²SCAN+U (U = 2.3 eV on Co)", "program": "dft", "known_error": "On oxides and halides with a U in our tests, it told rightly whether a magnet has a net moment or is an antiferromagnet in 158 of 184, missed measured ordered moments by 0.3 μB on average, and gave an order to 10 of 11 that really have none. Its competing phases and elements may have used any of our builds. Put on one zero, their energies agreed within 0.13 meV per atom in nine of ten, but about one magnetic run in fifty ended in another state."}, "notes": ["The moments are spins alone, and a site's is that within a sphere whose radius is about 0.4 of its atom's shortest bond.", "A label such as O1 counts that element's sites, in the structure's order.", "In our tests on oxides, the gap in r²SCAN with a U missed measured ones by 0.5 eV on average, and was about as often too wide as too narrow.", "With a U, an order of the d orbitals can distort a crystal far more than it really does."], "caution": "Some of these results are doubtful; see the notes after them.", "values": {"magnetic_order": "antiferromagnetic", "kind_of_order_is_decided_in_this_method": true, "net_moment_μB_per_formula_unit": 0.0, "site_moments_μB": {"Co": [0.91, -0.91], "O1": [0.05, -0.05], "O2": [0.08, -0.08]}, "list_of_orders": [{"order": "the ground state's order (spins opposed in all of the Co–Co pairs at 2.92 Å, none at 3.51 Å and none at 5.03 Å)", "energy_meV_per_magnetic_atom": -5.8}, {"order": "spins opposed in all of the Co–Co pairs at 2.92 Å, none at 3.51 Å and all at 5.03 Å", "energy_meV_per_magnetic_atom": -5.7}, {"order": "spins opposed in all of the Co–Co pairs at 2.92 Å, half at 3.51 Å and all at 5.03 Å", "energy_meV_per_magnetic_atom": -4.3}, {"order": "spins opposed in all of the Co–Co pairs at 2.92 Å, half at 3.51 Å and none at 5.03 Å", "energy_meV_per_magnetic_atom": -4.2}, {"order": "spins opposed in none of the Co–Co pairs at 2.92 Å, all at 3.51 Å and all at 5.03 Å", "energy_meV_per_magnetic_atom": -2.8}, {"order": "parallel spins", "energy_meV_per_magnetic_atom": 0}]}, "structure": {"cell": {"a": 2.922, "b": 7.032, "c": 5.034, "beta": 105.77}, "sites": [["Ca", "2e", 0.2517, 0.25, 0.5039], ["Co", "2a", 0, 0, 0], ["O", "2e", 0.9248, 0.25, 0.8723], ["O", "4f", 0.3719, 0.5465, 0.7535]], "relaxed_in": "r²SCAN+U (U = 2.3 eV on Co)", "starting_structure": "a calculated one from the Alexandria database"}, "ground_state": {"method": "r²SCAN+U", "program": "dft", "energy_above_hull_meV_per_atom": 100}, "notes_on_the_results": {"notes": ["By their coarse meshes of k-points, the list's energies can be several meV off.", "The crystal's relaxation began in space group Cmcm with 10 atoms in the primitive cell, and didn't keep that symmetry.", "Spins are opposed in all of the Co–Co pairs at 2.92 Å and in none at 3.52 Å. The spins form alternating (100) layers, 2.8 Å apart. The pairs that O bridges at over 140° are Co–O–Co at 3.52 Å (141°), all parallel.", "This is the lowest state found from 18 collinear starts. The list's distances and energies, per Co, are from rougher runs with fewer k-points, on the structure relaxed from parallel spins. With the two compared states relaxed and with the full k-points, this state lies 5.9 meV per Co below parallel spins. The list leaves out further states, from −2.7 up.", "The electrons with a U may settle in several states, and this is the lowest that a search found in this cell. The orbitals with a U have less symmetry than the starting structure, and the atoms were free to follow. A run that starts from free atoms' orbitals, with high parallel spins, ends instead in a metal with moments of 2.4 μB. That lies 108 meV per atom above the lowest state that a search of the orbitals finds, with both on a starting guess that a learned potential had relaxed and DFT hadn't."]}}